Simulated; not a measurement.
{"subject": "Segregation of S in place of Si to the coincidence interface of C54 TiSi2(001) with two sheets of graphene", "series": ["Guests in place of Si at the coincidence interface of C54 TiSi2(001) with two sheets of graphene, in which the guest changes", "S in place of Si at the interfaces of TiSi2 (C54), in which the other material or the faces that meet changes"], "method": "Plane-wave PAW r²SCAN+rVV10, at a cutoff of 390 eV, with no spin–orbit coupling, zero-point energy or entropy. The periodic cell has 111 sites and one guest for every 0.59 nm² of the interface, 8.2 Å from its images. Its size is fixed, and its second interface, whose atoms are held, is 16.0 Å away across the TiSi2. The learned potential PET-MAD proposed forms at the interface from 62 starts. r²SCAN+rVV10 relaxed 7 of those forms, mostly the likeliest to be lowest. The perfect crystal, in a cell of 96 sites, was searched likewise. Throughout, the perfect crystal included, the guest replaces one Si atom. It may prefer another sort of site, which isn't compared here. A guest beside a vacancy wasn't tried, and a large one may lie lower there. Nor was it tried on the sites of the C or inside that, where it may lie lower. Relaxations ran to 0.015 eV/Å, looser than the program's default, on 6 k-points with a Gaussian smearing of 0.25 eV. Each energy is a single point on 41 k-points, at a smearing of 0.15 eV, with a search for lower electronic states, extrapolated to no smearing. In those the program solves a few k-points and interpolates to the rest, which isn't its default, and the search's trials take a coarser mesh. The other cells' meshes are about as dense. The other methods are such single points on r²SCAN+rVV10's lowest structures, scaled to their own volume of TiSi2: rev-vdW-DF2 (390 eV, lengths × 1.0059) and RPBE+D4 (390 eV, lengths × 0.9936). Neighbours are an element's atoms up to 1.25 times as far as its nearest. A segregation energy is a form's energy less that of the guest's lowest form in the perfect crystal, so a negative one means that the interface binds it. Whether the guest would dissolve or precipitate isn't tested.", "known_errors": "In our tests on 6 cases at interfaces, twice the area moved the lowest segregation energy by 0.04 eV on average (8% of the mean size, and at most 0.11 eV), and the change in the work of separation by 0.07 eV on average (8% of the mean size, and at most 0.18 eV). Harder searches on other potentials found a form over 0.05 eV lower, in the bulk or at the interface, in none of 20 random cases, and on the faces in 4 of 20. None of those tests had a compound wire or SiO2. ", "lab_check": "Too few measurements could be compared to pass or fail our segregation energies at interfaces. Against the only one, a loosely measured enthalpy at Al's interface with Al₂O₃, r²SCAN bound the guest too weakly, by 57% of the measured size.", "clean_interface": {"method": "r²SCAN+rVV10", "surface_cells_of_wire_and_partner": [1, 4], "angle_between_their_shortest_lattice_vectors_deg": 0.1, "wire_strain_percent": 0, "partner_principal_strains_percent": [-2.8, -3.4], "wire_thickness_A": 16.0, "partner_thickness_A": 6.6, "wire_atoms_in_a_full_layer": 9, "wire_atoms_added_at_the_interface": 0, "wires_outer_layers": [{"atoms": 1, "spacing_from_the_partners_first_layer_A": 2.15}, {"atoms": 8, "spacing_from_the_partners_first_layer_A": 3.26}], "pairs_across_the_interface": {"Si-C": {"shortest_A": 3.19}, "Ti-C": {"shortest_A": 2.44, "within_2.83_A": {"pairs_per_nm2": 10.2, "mean_A": 2.48}}}, "parted_face": "The faces keep the interface's own arrangement or number of atoms, so they aren't both perfect.", "work_of_adhesion_against_a_perfect_face_J_m2": 0.44, "work_of_parting_one_layer_within_the_wire_J_m2": 3.76, "found_by": "learned potentials' searches over translations and the number of the wire's formula units, with the lowest forms relaxed in r²SCAN+rVV10. The orientation and termination were chosen, and the interface was kept sharp.", "antisites": "The clean interface already has Si on a site of the crystal's Ti (2.0 Å from the plane). Sites here are named by their atoms in the clean cell. So a guest or vacancy in such an atom's place is really on the other sublattice, and its binding includes that antisite's removal, while the other element in its place restores the crystal's order."}, "in_the_perfect_crystal": [{"form": "in place of Si", "r²SCAN+rVV10": {"site_without_the_guest": {"neighbours": "5 Si at a mean 2.65 Å and 5 Ti at a mean 2.66 Å", "Voronoi_volume_A3": 13.9}, "guest_to_neighbours_A": {"Ti": [2.47, 2.47, 2.65, 2.66, 2.74], "Si": [2.62, 2.63, 2.71, 2.92, 2.92, 3.21, 3.21, 3.24, 3.24]}, "guest_Voronoi_volume_A3": 14.1, "largest_move_of_the_host_A": 0.12, "guest_Bader_charge_e": -1.15}}], "at_the_interface": [{"form": "in place of Si, 1.6 Å from the plane (the roomiest site)", "such_places_per_nm2": 1.7, "r²SCAN+rVV10": {"site_without_the_guest": {"neighbours": "5 Si at a mean 2.84 Å, 3 Ti at a mean 2.59 Å and 9 C at a mean 3.70 Å", "Voronoi_volume_A3": 18.5}, "guest_off_that_site_A": 0.56, "guest_to_neighbours_A": {"Si": [2.29], "Ti": [2.39, 2.43, 2.49], "C": [3.14, 3.2, 3.37, 3.38, 3.52, 3.57, 3.59, 3.77]}, "guest_Voronoi_volume_A3": 18.7, "largest_move_of_the_host_A": 0.28, "guest_Bader_charge_e": -1.25, "segregation_energy_eV": -1.66}}, {"form": "in place of Si, 1.7 Å from the plane", "such_places_per_nm2": 1.7, "r²SCAN+rVV10": {"site_without_the_guest": {"neighbours": "4 Si at a mean 2.68 Å and 3 Ti at a mean 2.58 Å", "Voronoi_volume_A3": 17.4}, "guest_off_that_site_A": 0.42, "guest_to_neighbours_A": {"Si": [2.4, 2.88], "Ti": [2.43, 2.48, 2.59], "C": [3.22, 3.29, 3.35, 3.4, 3.48, 3.49, 3.79, 3.98, 4.02]}, "guest_Voronoi_volume_A3": 18.3, "largest_move_of_the_host_A": 0.16, "guest_Bader_charge_e": -1.13, "segregation_energy_eV": -1.01}}, {"form": "in place of Si, 1.6 Å from the plane", "such_places_per_nm2": 1.7, "r²SCAN+rVV10": {"site_without_the_guest": {"neighbours": "4 Si at a mean 2.72 Å, 4 Ti at a mean 2.65 Å and 9 C at a mean 3.61 Å", "Voronoi_volume_A3": 16.3}, "guest_off_that_site_A": 0.33, "guest_to_neighbours_A": {"Ti": [2.4, 2.49, 2.5, 2.73], "Si": [2.63, 2.93, 3.06, 3.24], "C": [3.17, 3.21, 3.22, 3.38, 3.46, 3.56, 3.81, 3.84, 3.93]}, "guest_Voronoi_volume_A3": 16.7, "largest_move_of_the_host_A": 0.18, "guest_Bader_charge_e": -1.15, "segregation_energy_eV": -0.96}}, {"form": "in place of Si, 1.1 Å from the plane", "such_places_per_nm2": 1.7, "r²SCAN+rVV10": {"site_without_the_guest": {"neighbours": "2 Si at a mean 2.37 Å and 5 Ti at a mean 2.68 Å", "Voronoi_volume_A3": 17.4}, "guest_off_that_site_A": 0.9, "guest_to_neighbours_A": {"Ti": [2.4, 2.42, 2.44], "Si": [2.94, 3.07, 3.47, 3.56], "C": [2.97, 3.01, 3.3, 3.32, 3.42, 3.45, 3.71]}, "guest_Voronoi_volume_A3": 19.0, "largest_move_of_the_host_A": 0.28, "guest_Bader_charge_e": -1.14, "segregation_energy_eV": -0.68}}, {"form": "in place of Si, 1.4 Å from the plane", "such_places_per_nm2": 1.7, "r²SCAN+rVV10": {"site_without_the_guest": {"neighbours": "5 Si at a mean 2.67 Å and 3 Ti at a mean 2.81 Å", "Voronoi_volume_A3": 18.3}, "guest_off_that_site_A": 1.18, "guest_to_neighbours_A": {"Si": [2.2, 2.74], "Ti": [2.3, 2.66]}, "guest_Voronoi_volume_A3": 18.7, "largest_move_of_the_host_A": 0.52, "guest_Bader_charge_e": -1.2, "segregation_energy_eV": 0.12}}, {"form": "in place of Si, 3.8 Å from the plane", "such_places_per_nm2": 1.7, "r²SCAN+rVV10": {"site_without_the_guest": {"neighbours": "5 Si at a mean 2.55 Å and 4 Ti at a mean 2.67 Å", "Voronoi_volume_A3": 13.7}, "guest_to_neighbours_A": {"Ti": [2.38, 2.54, 2.7, 2.73], "Si": [2.51, 2.71, 2.74, 2.84, 2.87, 3.08, 3.1]}, "guest_Voronoi_volume_A3": 14.7, "largest_move_of_the_host_A": 0.29, "guest_Bader_charge_e": -1.13, "segregation_energy_eV": 0.24}}, {"form": "in place of Si, 3.8 Å from the plane (the tightest site)", "such_places_per_nm2": 1.7, "r²SCAN+rVV10": {"site_without_the_guest": {"neighbours": "5 Si at a mean 2.58 Å and 5 Ti at a mean 2.68 Å", "Voronoi_volume_A3": 13.5}, "guest_to_neighbours_A": {"Ti": [2.39, 2.44, 2.61, 2.71, 2.79], "Si": [2.45, 2.61, 2.68, 2.83, 2.89]}, "guest_Voronoi_volume_A3": 13.6, "largest_move_of_the_host_A": 0.21, "guest_Bader_charge_e": -1.18, "segregation_energy_eV": 0.37}}], "lowest_form": {"segregation_energy_eV": {"r²SCAN+rVV10": -1.66, "rev-vdW-DF2": -1.42, "RPBE+D4": -1.38}, "agreement": "The methods agree on the sign. In r²SCAN+rVV10, rev-vdW-DF2 and RPBE+D4 the interface binds the guest. They span 0.28 eV, or 17% of the largest."}, "cohesion": {"method": "The cell is parted between its two materials by 13 Å of vacuum, with a dipole correction, and relaxed. The change in the work of separation is the guest's energy on the faces less that in its lowest form at the interface (Rice and Wang's measure), so a positive one strengthens it and a negative one embrittles it. This is ideal brittle parting, with no plasticity, and it matters only as far as the guest gathers there. r²SCAN+rVV10 relaxed 3 of the potential's forms on the faces. The two materials stay joined at the cell's second interface.", "lab_check": "This sort missed its lab check, of the sign of a guest's effect on adhesion. With the guest in the lowest form that counted on either face, r²SCAN (in some cases r²SCAN+rVV10) had the right sign in 12 of 13 cases where it lowers a measured adhesion, and in 6 of 11 where it raises one (3 of 11 before we found values on oxides' faces unsound, and stopped counting them). With the guest kept on the wire's face those were 9 of 13 and 9 of 11. Most of the measurements are loose, and a bare face can be far more reactive than a real one.", "doubts": ["Some of these results are doubtful; see the notes after them."], "with_the_guest_on_the_face_of_the_wire": {"form": "in place of Si, 0.8 Å beyond the outermost plane of the face of TiSi2", "r²SCAN+rVV10": {"site_without_the_guest": {"neighbours": "2 Si at a mean 2.46 Å and 4 Ti at a mean 2.58 Å"}, "guest_off_that_site_A": 1.45, "guest_to_neighbours_A": {"Ti": [2.31, 2.51, 2.53]}, "largest_move_of_the_host_A": 0.23, "guest_Bader_charge_e": -1.14, "change_in_work_function_eV": 0.45, "segregation_energy_eV": -1.81}, "change_in_work_of_separation_eV_per_guest": {"r²SCAN+rVV10": -0.15, "rev-vdW-DF2": -0.17, "RPBE+D4": -0.1}, "at_this_coverage": {"r²SCAN+rVV10": {"J_m2": -0.04, "percent_of_the_clean_work": -7.3}}, "agreement": "The methods agree on the sign. In r²SCAN+rVV10, rev-vdW-DF2 and RPBE+D4 it lowers the work of this parting, which may not be the easiest. They span 0.07 eV, or 41% of the largest."}, "with_the_guest_on_the_face_of_the_other_material": "No form there counted, so there's no value, though that parting may be the easier one.", "notes_on_the_results": {"doubts": ["So its faces are metastable, and the value of a guest that disturbs them is unsure by up to about 0.4 eV."]}}, "structure": {"about": "The lowest form at the interface, relaxed in r²SCAN+rVV10, in Å, from the guest outwards. The interface is normal to z.", "cell": [[7.103, 4.125, 0.0], [-7.145, 4.125, 0.0], [0.772, -0.391, 22.646]], "atoms": "S 0.00 0.00 0.00; Si 0.13 2.27 -0.28; Ti -2.24 0.77 -0.36; Ti 2.34 0.58 -0.31; Ti 0.10 0.66 -2.40; C 0.91 0.25 2.99; C -0.29 0.94 3.04; Si 0.22 -1.97 -2.56; Si 2.64 -2.05 -0.19; C -1.47 0.25 3.02; C 0.91 -1.12 3.06; Si -2.24 -0.61 -2.51; Si 0.15 -3.41 -0.73; C -1.47 -1.13 2.99; Si 2.45 -0.81 -2.40; C -0.28 -1.81 3.06; C 2.08 0.93 2.77; Si -3.40 -1.46 -0.66; C -0.30 2.31 2.97; Si 2.40 1.94 -2.50; Si -2.31 2.09 -2.48; C -2.65 0.94 2.92; C 2.10 -1.80 2.97; C 2.08 2.31 2.70; Si 0.02 3.28 -2.54; C 0.88 3.00 2.83; C -2.64 -1.82 2.82; C 3.28 0.24 2.79; C -0.27 -3.18 2.99; C -1.49 3.00 2.98; C 3.28 -1.12 2.92; C -2.67 2.31 2.96; C -3.84 0.25 2.80; Si 1.33 -0.02 -4.58; C -3.83 -1.13 2.73; Si 4.76 -0.85 -0.36; Si -1.13 1.33 -4.58; Ti -1.09 -1.41 -4.60; Ti -5.12 -0.27 0.76; Ti -4.67 0.60 -2.40; C 4.47 0.94 2.82; Ti 4.86 0.70 -2.33; Ti 1.28 2.72 -4.61; Si 1.27 -2.82 -4.59; Si -3.47 -0.01 -4.57; C -5.04 0.94 2.88; Si 3.64 1.31 -4.54; Ti 3.64 -1.41 -4.59; C -0.29 -0.42 6.26; C -0.30 0.95 6.24; C 5.65 0.25 2.94; C 0.90 -1.11 6.25; C 0.88 1.64 6.21; C -1.48 -1.11 6.23; C 2.08 -0.43 6.20; C 2.07 0.95 6.18; C -1.49 1.64 6.23; C -2.67 -0.43 6.17; C 0.90 -2.49 6.23; Si -1.05 -0.01 -6.71; C -2.68 0.95 6.18; C -1.47 -2.49 6.23; C -6.23 0.25 2.90; C 0.87 3.01 6.20; Si 1.24 1.31 -6.71; Ti 1.29 -1.41 -6.72; C -0.28 -3.18 6.25; C -1.50 3.01 6.23; C 3.27 -1.11 6.18; C 3.26 1.64 6.15; C -0.31 3.70 6.23; Ti -1.10 2.72 -6.70; C -3.85 -1.11 6.14; Si -1.11 -2.80 -6.71; C -3.87 1.64 6.17; Si 6.04 0.01 -4.57; C 4.46 -0.42 6.20; Si 3.69 -0.01 -6.70; Ti -3.46 -1.41 -6.69; C 4.45 0.95 6.18; Si -3.50 1.33 -6.71; C -5.04 -0.42 6.15; C -5.05 0.95 6.17; Si 0.06 -0.73 -8.83; Si -5.81 -0.02 -6.72; Si 0.13 2.04 -8.83; Ti -2.28 0.66 -8.83; Ti 2.47 0.66 -8.83; Si -2.23 -2.08 -8.83; Si 2.52 -2.09 -8.82; Ti 0.11 -3.47 -8.83; Si -0.45 1.00 9.59; Ti -0.31 -1.79 9.54; Si 2.19 -0.46 9.59; Si -2.58 -0.45 9.58; Si -4.68 -0.73 -8.82; Ti 2.04 2.33 9.55; Si 4.81 -0.72 -8.82; Si 1.97 -3.13 9.59; Si 4.31 1.01 9.59; Ti 4.45 -1.79 9.55; Ti 0.10 0.66 -11.00; Si 0.13 -2.07 -10.95; Si -2.29 -0.73 -10.95; Si 2.46 -0.74 -10.95; Si -2.27 2.06 -10.94; Si 2.48 2.05 -10.94; Si 0.06 3.39 -10.94; Si 6.93 -0.46 9.59; Ti -4.65 0.66 -10.98; Ti 4.85 0.66 -10.99"}, "run_times": ["r²SCAN+rVV10 stresses of the perfect crystal, for its lattice, in the DFT code (6 atoms): 131 s on 16 vCPUs (AMD EPYC).", "relaxations with the learned potential PET-MAD, which propose the guest's sites, 3 runs (96 to 111 atoms): 87 to 313 s each on 16 vCPUs (AMD EPYC).", "r²SCAN+rVV10 relaxation, 18 runs (96 to 111 atoms): 55 to 881 s each on 8 vCPUs (AMD EPYC, AMD EPYC 9755, Intel Xeon).", "r²SCAN+rVV10 single point, with a search for lower electronic states, in the DFT code, 13 runs (96 to 111 atoms): 438 to 2,085 s each on 8 vCPUs (AMD EPYC, AMD EPYC 9755, Intel Xeon).", "rev-vdW-DF2 stresses of the perfect crystal, for its lattice, in the DFT code (6 atoms): 64 s on 16 vCPUs (AMD EPYC).", "rev-vdW-DF2 single point, with a search for lower electronic states, in the DFT code, 7 runs (96 to 111 atoms): 190 to 396 s each on 8 vCPUs (AMD EPYC, Intel Xeon).", "RPBE+D4 stresses of the perfect crystal, for its lattice, in the DFT code (6 atoms): 67 s on 16 vCPUs (AMD EPYC).", "RPBE+D4 single point, with a search for lower electronic states, in the DFT code, 7 runs (96 to 111 atoms): 281 to 1,054 s each on 8 vCPUs (AMD EPYC, Intel Xeon)."]}